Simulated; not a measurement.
{"material": "amorphous Sc₀.₆Ti₀.₄O₁.₇ on monolayer MoS₂", "family": "amorphous insulators on monolayer channels", "design": {"channel": "MoS2", "host": "Sc", "guest": "Ti", "share": 0.4, "nitrogen": 0}, "what": "one periodic stack of amorphous Sc₀.₆Ti₀.₄O₁.₇ and monolayer MoS₂, with two interfaces", "formula": "Mo12Sc26Ti17H8O77S24", "method": "A stack is periodic, with one perfect trigonal prismatic sheet of 12 formula units between the two faces of a film of the insulator. The film was melted and quenched alone by the learned potential PET-MAD, with every mass set to 25 u, and four hydrogens on each face, which extra anions balance (two H₂O in an oxide). Restraints kept it within 21 Å, the anions apart, and each hydrogen on an anion near its face. That potential, with D3's dispersion, laid the sheet on the film and set the stack's height. Then r²SCAN+rVV10 relaxed its atoms for up to about eight steps at Γ, and r²SCAN at one other k-point lined up the sheet and the film's middle by the potentials at their atoms. The insulator's edges are medians over 6 cells of the glass alone, which PET-MAD quenched and r²SCAN relaxed. They are from PBE0 with 1/ε∞ of exact exchange, in one snapshot of PET-MAD's zero-point and 300 K vibrations. The sheet is cut from the 2H crystal, as r²SCAN+rVV10 relaxes that. Its edges are the free sheet's in HSE06, each moved as spin–orbit coupling moves r²SCAN's. The code is our DFT code, but for the crystal, the spin–orbit shifts and the glass's ε∞, which are VASP's.", "check_against_measurements": {"summary": "This method failed its check, against 20 barriers for holes by photoemission on MoS₂ and WS₂ of one or more layers. A change of insulator was 1.31 eV off (root mean square), where 0.5 was allowed and predicting no change gives 1.28. The values were 1.0 eV off, and the worst, one each of TiO₂ and ZnO, 2.5 eV. Three changes of channel on silica were 0.95 eV off, against 0.57. Six conduction edges by internal photoemission were from 0.4 eV too low to 1.4 eV too high. These figures are from before hydrogen was tethered to the anions in the melt. The channel's gap, which the barrier for electrons subtracts, is unchecked, as are the density, the permittivity and the bonds.", "properties": {}}, "caveats": ["The barriers rest on the dipoles of the film's faces, which the potential and the assumed amount of hydrogen set, and the standard errors leave that out. The potential feels no long-range field, and nothing keeps a film unpolarised. So a stack's barriers are for the film's middle, between faces whose own can differ by 2 eV. An insulator that is grown on a sheet may meet it quite differently, and its screening of the sheet's gap isn't included.", "A stack has a gap if r²SCAN gives it over 0.3 eV at its one k-point. The others are averaged in, and the mean is unsound if they are the majority.", "By our own rule, a cell is partly crystallised if its cations' strongest Bragg peak is over half a perfect crystal's. Glassy ones have 0.15 to 0.4 of it, and some lie between.", "The hybrid's gaps of these glasses can miss those of real films by about 2 eV either way. Silica's is 9.9 eV against a measured 8.9 (Afanas'ev and Stesmans, 2000).", "The quick quench leaves defects in some films, such as molecules of water, or silicon with under four anions."], "this_stack": {"electron_barrier_ev": 2.104, "hole_barrier_ev": 1.04, "r2scan_gap_at_one_k_point_ev": 2.111}, "mean_of_all_stacks": {"electron_barrier_ev": 1.557, "hole_barrier_ev": 1.588, "percent_with_a_gap": 100.0}, "partly_crystallised": false, "strongest_bragg_peak_of_the_cations": 0.29, "closest_pair_across_without_hydrogen": {"atoms": "S–O", "angstrom": 2.97}, "hydrogens_on_no_anion": 0, "oxygens_with_two_or_more_hydrogens": 2, "quench_ps": 14.4, "structure_from_learned_potential": {"lattice_angstrom": [[11.0, 0.0, 0.0], [-5.5, 9.526, 0.0], [0.0, 0.0, 22.899]], "sites_fractional": [["Mo", 0.186, 0.6808, 0.0606], ["S", 0.8553, 0.35, 0.993], ["S", 0.8514, 0.3483, 0.1289], ["Mo", 0.3548, 0.0163, 0.0594], ["S", 0.0191, 0.6816, 0.9932], ["S", 0.0198, 0.6814, 0.1289], ["Mo", 0.1886, 0.1825, 0.0625], ["S", 0.8539, 0.8484, 0.9936], ["S", 0.8535, 0.8478, 0.1294], ["Mo", 0.3532, 0.5148, 0.0614], ["S", 0.0233, 0.1837, 0.9961], ["S", 0.0204, 0.1824, 0.1301], ["Mo", 0.5211, 0.8477, 0.0597], ["S", 0.1862, 0.5139, 0.9935], ["S", 0.187, 0.5156, 0.1296], ["Mo", 0.5205, 0.3498, 0.0604], ["S", 0.1857, 0.0154, 0.9933], ["S", 0.1882, 0.0129, 0.1289], ["Mo", 0.6868, 0.6815, 0.0611], ["S", 0.3524, 0.3481, 0.9935], ["S", 0.3553, 0.3499, 0.1295], ["Mo", 0.8542, 0.0148, 0.0619], ["S", 0.5198, 0.68, 0.9928], ["S", 0.5202, 0.6826, 0.1287], ["Mo", 0.6872, 0.1831, 0.0599], ["S", 0.3528, 0.8469, 0.992], ["S", 0.356, 0.8503, 0.1261], ["Mo", 0.8528, 0.515, 0.061], ["S", 0.5211, 0.184, 0.9917], ["S", 0.5212, 0.1841, 0.1273], ["Mo", 0.0195, 0.8475, 0.0612], ["S", 0.6875, 0.5161, 0.9928], ["S", 0.6864, 0.5153, 0.1287], ["Mo", 0.0199, 0.3495, 0.0621], ["S", 0.6887, 0.0156, 0.9926], ["S", 0.6858, 0.0157, 0.1283], ["Sc", 0.2573, 0.9128, 0.8195], ["O", 0.245, 0.7416, 0.2413], ["Ti", 0.7792, 0.3196, 0.7833], ["Ti", 0.8574, 0.8478, 0.6269], ["O", 0.2558, 0.5872, 0.7527], ["O", 0.7915, 0.7079, 0.8006], ["O", 0.9284, 0.3041, 0.6218], ["O", 0.0271, 0.0927, 0.3858], ["O", 0.868, 0.9277, 0.4728], ["Ti", 0.0539, 0.0248, 0.4582], ["Sc", 0.0143, 0.7333, 0.3625], ["O", 0.4552, 0.5051, 0.5699], ["O", 0.4656, 0.3714, 0.7676], ["O", 0.9761, 0.4038, 0.7957], ["Ti", 0.2848, 0.7166, 0.3222], ["Sc", 0.3162, 0.4385, 0.7574], ["O", 0.5847, 0.1526, 0.3247], ["Sc", 0.982, 0.7271, 0.5071], ["O", 0.7132, 0.7619, 0.5727], ["O", 0.5561, 0.6367, 0.3553], ["O", 0.5855, 0.3856, 0.6655], ["Sc", 0.7501, 0.3468, 0.3112], ["Ti", 0.045, 0.4013, 0.3126], ["Ti", 0.4291, 0.7468, 0.7484], ["Sc", 0.3647, 0.6131, 0.6127], ["O", 0.5118, 0.6321, 0.7662], ["O", 0.8235, 0.7315, 0.365], ["Ti", 0.4285, 0.3668, 0.63], ["O", 0.5769, 0.1813, 0.7743], ["O", 0.8584, 0.0145, 0.6031], ["O", 0.4226, 0.4261, 0.4568], ["O", 0.1286, 0.3932, 0.3968], ["Sc", 0.12, 0.0462, 0.7341], ["Ti", 0.6757, 0.57, 0.3365], ["O", 0.1085, 0.2098, 0.4889], ["Sc", 0.3453, 0.4997, 0.3705], ["O", 0.2259, 0.8544, 0.3381], ["O", 0.9654, 0.3902, 0.479], ["O", 0.7577, 0.4722, 0.784], ["O", 0.3566, 0.3229, 0.3465], ["O", 0.3129, 0.6561, 0.4016], ["O", 0.3028, 0.1003, 0.7802], ["O", 0.6578, 0.4269, 0.3825], ["Sc", 0.3887, 0.7449, 0.4808], ["O", 0.566, 0.2486, 0.4553], ["O", 0.4404, 0.997, 0.871], ["O", 0.3896, 0.4827, 0.6735], ["O", 0.7579, 0.7617, 0.6924], ["O", 0.9922, 0.6126, 0.702], ["Sc", 0.7741, 0.4207, 0.4709], ["O", 0.4931, 0.0995, 0.6638], ["O", 0.3418, 0.2444, 0.5613], ["Sc", 0.2404, 0.0432, 0.5986], ["O", 0.0682, 0.8689, 0.4292], ["O", 0.3088, 0.1962, 0.6744], ["O", 0.2391, 0.8635, 0.6347], ["Sc", 0.0558, 0.438, 0.5614], ["O", 0.9569, 0.7628, 0.602], ["Sc", 0.0202, 0.1883, 0.6397], ["O", 0.1964, 0.7375, 0.4766], ["O", 0.9133, 0.0685, 0.8765], ["O", 0.6344, 0.0511, 0.5907], ["O", 0.1744, 0.339, 0.5919], ["Ti", 0.4482, 0.2136, 0.7328], ["Sc", 0.6405, 0.5517, 0.7431], ["O", 0.2537, 0.5282, 0.5127], ["O", 0.8116, 0.3041, 0.7091], ["Ti", 0.1039, 0.5465, 0.4319], ["O", 0.767, 0.5886, 0.499], ["O", 0.9522, 0.5903, 0.4342], ["Sc", 0.1934, 0.9028, 0.2576], ["O", 0.2884, 0.1274, 0.4289], ["Ti", 0.5687, 0.0057, 0.3676], ["O", 0.7568, 0.1056, 0.4842], ["Sc", 0.9226, 0.2081, 0.4265], ["O", 0.9936, 0.7547, 0.2713], ["O", 0.0807, 0.8675, 0.7673], ["O", 0.4746, 0.8557, 0.3221], ["O", 0.1746, 0.065, 0.2791], ["O", 0.7338, 0.0088, 0.3752], ["O", 0.7635, 0.16, 0.8289], ["O", 0.8742, 0.312, 0.3665], ["O", 0.6038, 0.8857, 0.7943], ["O", 0.1007, 0.2981, 0.7198], ["O", 0.1275, 0.9617, 0.5252], ["O", 0.9232, 0.3993, 0.2621], ["Sc", 0.7075, 0.2485, 0.6304], ["O", 0.1895, 0.3001, 0.8267], ["Sc", 0.9831, 0.2188, 0.8015], ["Sc", 0.6067, 0.6123, 0.5129], ["O", 0.1006, 0.7136, 0.8485], ["O", 0.0088, 0.5933, 0.5606], ["Ti", 0.0735, 0.6931, 0.6316], ["O", 0.0589, 0.0112, 0.6502], ["O", 0.39, 0.0096, 0.5481], ["O", 0.9375, 0.0395, 0.7583], ["O", 0.468, 0.957, 0.4407], ["O", 0.2575, 0.5394, 0.2987], ["O", 0.71, 0.3143, 0.5503], ["Ti", 0.4482, 0.9402, 0.6202], ["O", 0.723, 0.5061, 0.2744], ["Ti", 0.563, 0.026, 0.8163], ["Sc", 0.7242, 0.831, 0.3999], ["Sc", 0.7631, 0.8547, 0.7704], ["O", 0.082, 0.2612, 0.2877], ["O", 0.1678, 0.5747, 0.6343], ["Ti", 0.1642, 0.1817, 0.3271], ["Ti", 0.2695, 0.3497, 0.522], ["O", 0.0833, 0.5879, 0.3503], ["O", 0.4176, 0.029, 0.2395], ["Sc", 0.9484, 0.6671, 0.7851], ["Sc", 0.591, 0.1227, 0.511], ["Sc", 0.0429, 0.4512, 0.7074], ["O", 0.5886, 0.7633, 0.4682], ["Ti", 0.4462, 0.2926, 0.4162], ["O", 0.3855, 0.8871, 0.7698], ["O", 0.4547, 0.793, 0.6711], ["Sc", 0.7171, 0.9396, 0.5381], ["O", 0.4548, 0.7957, 0.5632], ["Sc", 0.2761, 0.9497, 0.4653], ["H", 0.4791, 0.0866, 0.2732], ["H", 0.2162, 0.661, 0.2166], ["H", 0.451, 0.9645, 0.2314], ["H", 0.9094, 0.6788, 0.2539], ["H", 0.8296, 0.0746, 0.8851], ["H", 0.1126, 0.6423, 0.8675], ["H", 0.9612, 0.0829, 0.9138], ["H", 0.2301, 0.2893, 0.8621]]}, "structure_after_r2scan": {"lattice_angstrom": [[11.0, 0.0, 0.0], [-5.5, 9.526, 0.0], [0.0, 0.0, 22.899]], "sites_fractional": [["Mo", 0.223, 0.6643, 0.0523], ["S", 0.8898, 0.331, 0.9835], ["S", 0.8896, 0.3307, 0.1204], ["Mo", 0.3909, 0.9979, 0.0517], ["S", 0.0559, 0.663, 0.9841], ["S", 0.055, 0.6635, 0.1201], ["Mo", 0.2232, 0.1639, 0.0522], ["S", 0.8897, 0.8304, 0.9831], ["S", 0.8893, 0.8308, 0.1198], ["Mo", 0.3894, 0.4973, 0.0521], ["S", 0.0575, 0.165, 0.9839], ["S", 0.0559, 0.1638, 0.1202], ["Mo", 0.5561, 0.8302, 0.0516], ["S", 0.2229, 0.498, 0.9838], ["S", 0.2227, 0.4974, 0.1206], ["Mo", 0.5567, 0.3314, 0.0521], ["S", 0.2236, 0.9972, 0.9834], ["S", 0.2226, 0.996, 0.1201], ["Mo", 0.7229, 0.6639, 0.0515], ["S", 0.3895, 0.3307, 0.9838], ["S", 0.3895, 0.3307, 0.1204], ["Mo", 0.8897, 0.9974, 0.0516], ["S", 0.5557, 0.6633, 0.9834], ["S", 0.5566, 0.664, 0.12], ["Mo", 0.7235, 0.165, 0.0519], ["S", 0.389, 0.8301, 0.9837], ["S", 0.3914, 0.8316, 0.1198], ["Mo", 0.8891, 0.4968, 0.052], ["S", 0.5575, 0.1659, 0.9839], ["S", 0.5577, 0.1654, 0.12], ["Mo", 0.0558, 0.8302, 0.0516], ["S", 0.723, 0.4971, 0.9834], ["S", 0.7232, 0.498, 0.1203], ["Mo", 0.0561, 0.3311, 0.052], ["S", 0.7218, 0.9977, 0.9838], ["S", 0.7231, 0.9973, 0.1199], ["Sc", 0.2568, 0.9268, 0.8241], ["O", 0.2374, 0.7502, 0.2422], ["Ti", 0.78, 0.3391, 0.7849], ["Ti", 0.852, 0.8529, 0.6345], ["O", 0.2533, 0.5983, 0.7627], ["O", 0.773, 0.7183, 0.8138], ["O", 0.8986, 0.2819, 0.6174], ["O", 0.015, 0.0968, 0.3895], ["O", 0.8576, 0.9273, 0.4768], ["Ti", 0.0454, 0.0304, 0.4616], ["Sc", 0.0031, 0.7374, 0.3663], ["O", 0.4351, 0.5131, 0.5722], ["O", 0.4639, 0.3778, 0.7687], ["O", 0.9735, 0.4159, 0.8049], ["Ti", 0.2734, 0.7197, 0.3254], ["Sc", 0.3135, 0.4429, 0.7589], ["O", 0.5704, 0.1541, 0.3258], ["Sc", 0.9693, 0.7308, 0.5103], ["O", 0.6996, 0.7682, 0.5819], ["O", 0.5431, 0.6409, 0.3607], ["O", 0.5736, 0.3832, 0.6635], ["Sc", 0.7344, 0.3506, 0.3144], ["Ti", 0.0294, 0.4063, 0.3162], ["Ti", 0.43, 0.7572, 0.7532], ["Sc", 0.3428, 0.6126, 0.6186], ["O", 0.4981, 0.6337, 0.7752], ["O", 0.812, 0.7348, 0.3691], ["Ti", 0.4185, 0.3751, 0.6314], ["O", 0.5823, 0.1976, 0.7738], ["O", 0.8611, 0.0187, 0.6068], ["O", 0.4045, 0.4274, 0.4601], ["O", 0.1145, 0.3974, 0.3999], ["Sc", 0.1225, 0.0701, 0.7401], ["Ti", 0.6632, 0.5752, 0.3403], ["O", 0.0923, 0.2137, 0.4932], ["Sc", 0.3312, 0.5023, 0.3738], ["O", 0.2162, 0.8604, 0.3416], ["O", 0.948, 0.3927, 0.4816], ["O", 0.7623, 0.4934, 0.7884], ["O", 0.3395, 0.3239, 0.3501], ["O", 0.3035, 0.6609, 0.4043], ["O", 0.3073, 0.0965, 0.7739], ["O", 0.6461, 0.4314, 0.3859], ["Sc", 0.3768, 0.7487, 0.4836], ["O", 0.5513, 0.2504, 0.4581], ["O", 0.4428, 0.0174, 0.8714], ["O", 0.3873, 0.4965, 0.6778], ["O", 0.7642, 0.7687, 0.7039], ["O", 0.003, 0.6516, 0.7117], ["Sc", 0.7594, 0.4251, 0.4731], ["O", 0.4839, 0.1054, 0.6657], ["O", 0.3292, 0.2522, 0.5652], ["Sc", 0.2291, 0.0507, 0.6019], ["O", 0.058, 0.874, 0.4325], ["O", 0.2989, 0.2135, 0.6783], ["O", 0.2284, 0.8695, 0.6367], ["Sc", 0.0322, 0.4344, 0.5651], ["O", 0.9427, 0.7648, 0.605], ["Sc", 0.0043, 0.1951, 0.649], ["O", 0.1844, 0.7424, 0.478], ["O", 0.8817, 0.0318, 0.8605], ["O", 0.6213, 0.0469, 0.5922], ["O", 0.1615, 0.3489, 0.5973], ["Ti", 0.4507, 0.2235, 0.7286], ["Sc", 0.6362, 0.5706, 0.7541], ["O", 0.2275, 0.526, 0.5122], ["O", 0.8242, 0.3412, 0.7105], ["Ti", 0.0915, 0.5501, 0.4369], ["O", 0.7538, 0.5936, 0.5029], ["O", 0.939, 0.5947, 0.4377], ["Sc", 0.1835, 0.9079, 0.2619], ["O", 0.273, 0.1309, 0.4336], ["Ti", 0.5551, 0.0075, 0.3693], ["O", 0.7493, 0.1101, 0.4869], ["Sc", 0.9127, 0.2145, 0.4295], ["O", 0.9846, 0.757, 0.274], ["O", 0.0566, 0.9055, 0.792], ["O", 0.4622, 0.8573, 0.3238], ["O", 0.1607, 0.0693, 0.2804], ["O", 0.7193, 0.0094, 0.3782], ["O", 0.7632, 0.1688, 0.8283], ["O", 0.8594, 0.3166, 0.3695], ["O", 0.6082, 0.8999, 0.7926], ["O", 0.0982, 0.3302, 0.7227], ["O", 0.1175, 0.9663, 0.5289], ["O", 0.9084, 0.4051, 0.2651], ["Sc", 0.7004, 0.2535, 0.6324], ["O", 0.1742, 0.2532, 0.8132], ["Sc", 0.9741, 0.2291, 0.798], ["Sc", 0.5986, 0.6235, 0.5206], ["O", 0.1052, 0.7195, 0.8436], ["O", 0.9982, 0.5982, 0.5637], ["Ti", 0.0643, 0.7021, 0.6352], ["O", 0.057, 0.0105, 0.6569], ["O", 0.3807, 0.0159, 0.5507], ["O", 0.927, 0.0696, 0.7423], ["O", 0.4569, 0.9599, 0.4435], ["O", 0.2434, 0.5431, 0.3017], ["O", 0.6978, 0.3162, 0.5526], ["Ti", 0.4358, 0.9405, 0.6205], ["O", 0.7116, 0.5131, 0.2777], ["Ti", 0.5623, 0.04, 0.8154], ["Sc", 0.7119, 0.834, 0.4047], ["Sc", 0.7802, 0.8826, 0.7792], ["O", 0.0666, 0.2655, 0.2917], ["O", 0.1457, 0.575, 0.6407], ["Ti", 0.1488, 0.1844, 0.3295], ["Ti", 0.2518, 0.3575, 0.5255], ["O", 0.0727, 0.593, 0.3542], ["O", 0.4059, 0.0312, 0.2384], ["Sc", 0.9405, 0.696, 0.7917], ["Sc", 0.5809, 0.1247, 0.5128], ["Sc", 0.0588, 0.4937, 0.7224], ["O", 0.5793, 0.7718, 0.4752], ["Ti", 0.4303, 0.2956, 0.4201], ["O", 0.3838, 0.895, 0.7746], ["O", 0.4424, 0.794, 0.6755], ["Sc", 0.7247, 0.9529, 0.5415], ["O", 0.4165, 0.7882, 0.5685], ["Sc", 0.2657, 0.954, 0.4687], ["H", 0.4692, 0.0879, 0.2719], ["H", 0.1858, 0.6623, 0.2218], ["H", 0.4315, 0.96, 0.2312], ["H", 0.8983, 0.6784, 0.2592], ["H", 0.8132, 0.0582, 0.8741], ["H", 0.1177, 0.6387, 0.8464], ["H", 0.9225, 0.0115, 0.8939], ["H", 0.2173, 0.2359, 0.8465]]}, "definitions": "The barrier for holes is the channel's valence edge less the insulator's, and that for electrons is the insulator's conduction edge less the channel's. By our own rule, the glass's valence edge passes over one filled level for every 20 anions, which in oxides usually puts it 0.2 to 0.7 eV under the highest, and with nitrogen can put it further. Its conduction edge passes over up to as many empty levels that are spread over fewer than ten atoms.", "run_times": ["r²SCAN and HSE06 on the channel in our DFT code, 2 runs (3 to 12 atoms): 8 to 30 s each on 16 vCPUs (AMD EPYC, Intel Xeon).", "melt, quench and vibrations of the glass with PET-MAD, 6 runs (108 atoms): 1,281 to 2,616 s each on 4 vCPUs (AMD EPYC, Intel Xeon).", "r²SCAN relaxation of the glass in our DFT code, 6 runs (108 atoms): 129 to 663 s each on 16 vCPUs (AMD EPYC, Intel Xeon).", "levels of the glass in our DFT code, once with HSE06 and twice with dielectric-dependent PBE0, 6 runs (108 atoms): 391 to 522 s each on 16 vCPUs (AMD EPYC, Intel Xeon).", "melt and quench of the film with PET-MAD, 16 runs (128 atoms): 1,856 to 2,106 s each on 4 vCPUs (AMD EPYC).", "relaxation of the sheet on the film with PET-MAD and D3, 16 runs (164 atoms): 491 to 1,086 s each on 4 vCPUs (AMD EPYC).", "r²SCAN+rVV10 relaxation of the stack in our DFT code, 16 runs (164 atoms): 78 to 210 s each on 16 vCPUs (AMD EPYC, Intel Xeon)."]}